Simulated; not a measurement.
{"formula": "BaZn(BO3)F", "space_group": "P-6", "property": "piezoelectric response", "method": {"name": "r²SCAN, from the Berry phases and stresses of strained cells, the Born charges and the vibrations at Γ, at 0 K", "program": "dft", "known_error": "In our tests of r²SCAN on three crystals like wurtzite, d₃₃ was 2 to 20% from the measured one, and a soft crystal's coefficients, or those whose electrons' and atoms' parts largely cancel, can be much further off."}, "notes": ["The coefficients are the independent ones of one domain, in Voigt's notation, with x along a and y in the plane of a and b. e is for a held strain, and d for a free crystal.", "The remaining notes are on the crystal's structure and ground state.", "The gap in r²SCAN is typically 20 to 30% too narrow, by our tests."], "values": {"largest_longitudinal_e_C_per_m2": 0.25, "largest_longitudinal_d_pC_per_N": 3.2, "largest_shear_d_pC_per_N": 6.4, "size_of_hydrostatic_d_pC_per_N": 0.0, "largest_longitudinal_g_mV_m_per_N": 40.3, "largest_thickness_coupling_k2_percent": 0.5, "largest_shear_thickness_coupling_k2_percent": 2.0, "largest_clamped_film_e31f_C_per_m2": 0.37, "largest_harvesting_figure_GPa": 1.8, "e_C_per_m2": {"e11": 0.25, "e22": -0.02}, "d_pC_per_N": {"d11": 3.2, "d22": -0.3}, "elastic_constants_GPa": {"C11": 154, "C12": 76.8, "C13": 61.0, "C33": 129, "C44": 23.6}}, "structure": {"cell": {"a": 5.062, "c": 4.294}, "sites": [["Ba", "1a", 0, 0, 0], ["Zn", "1d", "1/3", "2/3", 0.5], ["B", "1f", "2/3", "1/3", 0.5], ["O", "3k", 0.3837, 0.074, 0.5], ["F", "1c", "1/3", "2/3", 0]], "relaxed_in": "r²SCAN", "starting_structure": "a measured one from the Crystallography Open Database"}, "ground_state": {"method": "r²SCAN", "program": "dft", "energy_above_hull_meV_per_atom": 8, "magnetic_order": "none"}, "notes_on_the_results": {"notes": ["The longitudinal e is largest in size along (x, y, z) = (0.48, 0.88, 0.00), at −0.25 C/m². Of that, +0.30 comes from the electrons with the atoms held, and −0.55 from the atoms' shifts, to which the vibration at 309 cm⁻¹ (49% O, 41% Zn and 11% B, by kinetic energy) gives −0.41.", "A plate's most nearly longitudinal thickness vibration has a coupling k² of up to 0.5%, with the plate's normal along (x, y, z) = (0.48, 0.88, 0.00). Along it, the static permittivity with the cell held is 8.9, and the stiffness against stretching is 154 GPa. A shear thickness vibration's k² is up to 2.0%, with the normal along (x, y, z) = (−0.03, 1.00, 0.00). Its motion is along (x, y, z) = (1.00, 0.03, 0.00), with an e of 0.25 C/m² in size and a stiffness at zero field of 38.8 GPa. The static permittivity along that normal is 8.9.", "In a film that its substrate holds in the plane, the transverse coefficient e₃₁,f, which is the charge on its faces for a stretch in the plane, is up to 0.37 C/m² in size, with the film's normal along (x, y, z) = (0.48, 0.88, 0.00). With that normal, e₃₁,f is +0.37 C/m² for a stretch along (x, y, z) = (0.88, −0.48, 0.00), against +0.10 for one across that. Of the +0.37, −0.45 comes from the electrons with the atoms held, and +0.82 from the atoms' shifts, to which the vibration at 309 cm⁻¹ (49% O, 41% Zn and 11% B, by kinetic energy) gives +0.61. The harvesting figure e₃₁,f²/ε is up to 1.8 GPa, with the normal along (x, y, z) = (0.48, 0.88, 0.00), where the film's relative permittivity is 8.9.", "In size, the largest longitudinal d is 3.2 pC/N, along (x, y, z) = (0.48, 0.88, 0.00). The largest voltage coefficient g of a plate with electrodes on its faces, which is d over the free crystal's permittivity, both along its normal, is 40.3 mV m/N, along (x, y, z) = (0.48, 0.88, 0.00). The largest shear coefficient of any cut is 6.4 pC/N in size, with the field along (x, y, z) = (−0.03, 1.00, 0.00), and the shear in a plane that contains the field. The crystal isn't polar, so an equal pressure on all sides gives no polarisation."]}, "run_times": {"this_property": ["r²SCAN DFPT Γ-point phonons, permittivity and Born charges with their ground state (7 atoms, 150 k-points, 150-point k-mesh for the density and further k-points of its own for the field's response): 10 s on 16 vCPUs (AMD EPYC).", "r²SCAN single point with Berry-phase polarisation, 5 runs (7 atoms, 150 k-points): 8 to 14 s each on 4 vCPUs, summing to 51 s.", "Together these used 6.1 vCPU-minutes."]}}